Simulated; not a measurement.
{"formula": "Fe2CoPtN", "space_group": "P4/mmm", "property": "orbital make-up of the electronic states", "method": {"name": "r²SCAN, with Löwdin's projections of the states", "program": "our DFT code", "known_error": "In our tests on 61 crystals, our DFT code and VASP agreed within 0.05 eV on a centre and 1 point on a share nine times in ten, but another choice of orbitals often changes a share by 10 to 60% of itself, and typically moves a centre by 0.1 eV, or by 0.3 for an early metal's d and 0.7 for a metal's p."}, "notes": ["Our DFT code projects the states on free atoms' orbitals, made orthogonal by Löwdin's method, and our own script averages over energy, so counts and shares are approximate.", "A shell's centre is the mean energy of the middle 80% of its filled states, over all its element's atoms, and its marks are the means around their 10% and 90% points. Its count includes its share of the bonds, so a formally empty shell has one too.", "What a shell has below the lowest energy that is counted, as in the 2s bands of N, O and F, is left out, so its count can be short.", "Energies are from the Fermi level, and states are counted down to −12 eV. A shell may have gaps between its marks, so its centre is a mean and needn't be a level. Weight in a distant band can pull a mark far out, and the centre too.", "Densities of states are of both spins, and are converged to about 5%, except beside narrow peaks and in dips. Those at the Fermi level are averaged over about 0.1 eV, so beside a steep edge they take in its tail.", "The rest of the states lies in shells that aren't named, such as most elements' outer s, or in no orbital, as between the atoms. Most metals' empty p shells aren't projected on, so their neighbours' counts and shares take in part of that weight.", "These states are calculated without spin–orbit coupling, which would split Pt 5d.", "The remaining notes are on the crystal's structure and ground state.", "r²SCAN can give a metal moments that are too large, or that the real one lacks, and can choose the wrong order."], "values": {"filled_shells": {"Fe 3d": {"electrons_per_atom": 6.5, "centre_eV": -3.56, "lower_mark_eV": -6.2, "upper_mark_eV": -1.1}, "Co 3d": {"electrons_per_atom": 7.7, "centre_eV": -2.41, "lower_mark_eV": -5.4, "upper_mark_eV": -0.7}, "Pt 5d": {"electrons_per_atom": 9.1, "centre_eV": -3.58, "lower_mark_eV": -5.4, "upper_mark_eV": -1.5}, "N 2p": {"electrons_per_atom": 4.4, "centre_eV": -6.71, "lower_mark_eV": -8.5, "upper_mark_eV": -2.4}}, "states_at_the_fermi_level_per_eV_per_atom": 0.55, "mean_states_per_eV_per_atom_in_ranges_from_the_fermi_level": {"−1.5 to 0 eV": 0.79, "−0.3 to 0 eV": 0.43, "0 to 0.3 eV": 0.6, "0 to 1.5 eV": 0.92}, "shares_at_the_fermi_level_percent": {"Fe 3d": 54, "Co 3d": 25, "Pt 5d": 8, "N 2p": 6, "the rest": 7}, "states_at_the_fermi_level_per_eV_per_atom_of_its_element": {"Fe 3d": 0.74, "Co 3d": 0.67, "Pt 5d": 0.22, "N 2p": 0.16}}, "structure": {"cell": {"a": 3.873, "c": 3.755}, "sites": [["Fe", "2e", 0, 0.5, 0.5], ["Co", "1a", 0, 0, 0], ["Pt", "1c", 0.5, 0.5, 0], ["N", "1b", 0, 0, 0.5]], "relaxed_in": "r²SCAN", "starting_structure": "a calculated one from the Alexandria database"}, "ground_state": {"method": "r²SCAN", "program": "our DFT code", "energy_above_hull_meV_per_atom": 22, "magnetic_order": "ferromagnetic"}, "notes_on_the_results": {"notes": ["Within 1.5 eV of the Fermi level the density of states, per eV and atom and averaged over about 0.1 eV, is highest (1.43) at the lower end of that range. Within 1.5 eV of the Fermi level it is lowest (0.40) at −0.20 eV."]}, "run_times": {"this_property": ["Our DFT code, r²SCAN single point with density of states (5 atoms, 810 k-points, 5,202-point k-mesh for the density of states, spin-polarised): 23 s on 16 vCPUs (AMD EPYC)."]}}